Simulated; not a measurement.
{"material": "amorphous Hf₅₄Nb₂₄Zr₂₂ oxide", "nominal_atomic_percent": {"Hf": 17.31, "Nb": 7.69, "O": 67.95, "Zr": 7.05}, "how_its_cells_were_made": "The learned potential PET-MAD-S 1.6 cooled 6 melts of about 102 atoms (starting temperature 3900 to 4400 K) at 85 to 270 K/ps, with its pressure corrected to DFT's, to 45% of their starting temperature, and then to 300 K in a few ps. VASP, in r²SCAN+rVV10 without spin, then relaxed each glass's atoms and volume at 0 K. Springs kept the hot anions from pairing. So fast a quench leaves more disorder than a real glass has, and the composition may really crystallise or unmix.", "cell": "Number 6 of 6. One cell's values scatter about the glass's.", "atoms_in_the_cell": {"Hf": 17, "Nb": 8, "O": 68, "Zr": 7}, "structure": {"method": "A learned potential's quench, last relaxed in r²SCAN+rVV10 by our DFT code.", "cubic_cell_side_angstrom": 10.966, "positions_angstrom": {"Hf": [[10.12, 10.17, 2.81], [6.74, 0.41, 8.98], [3.94, 5.46, 6.42], [6.82, 5.11, 0.57], [6.13, 3.04, 5.05], [9.66, 6.92, 2.04], [8.84, 3.85, 6.56], [3.53, 1.96, 3.23], [0.73, 4.26, 1.53], [0.72, 3.51, 7.95], [3.79, 3.35, 0.44], [4.29, 7.51, 0.82], [2.75, 5.46, 9.25], [5.53, 3.55, 8.52], [3.84, 10.8, 0.44], [9.53, 8.98, 9.12], [9.74, 5.72, 9.61]], "Nb": [[6.29, 9.27, 6.32], [10.06, 1.29, 10.67], [8.89, 2.8, 3.35], [6.78, 1.75, 1.12], [0.72, 5.13, 4.74], [9.21, 0.28, 6.21], [6.11, 10.87, 3.61], [2.55, 8.77, 6.6]], "O": [[6.4, 9.05, 3.85], [9.57, 9.93, 4.8], [5.38, 6.99, 2.64], [5.19, 2.42, 1.74], [1.07, 10.51, 3.12], [8.56, 8.74, 2.09], [7.89, 5.12, 9.92], [8.13, 1.51, 10.51], [9.67, 3.89, 8.37], [7.86, 9.8, 9.92], [2.61, 5.33, 4.74], [5.62, 0.78, 10.72], [7.9, 3.32, 1.62], [0.25, 6.62, 5.62], [2.96, 9.16, 1.2], [1.03, 9.13, 7.64], [7.21, 7.66, 5.93], [10.18, 10.9, 0.9], [7.02, 10.9, 1.84], [9.02, 7.1, 4.07], [4.72, 3.59, 3.79], [7.0, 10.85, 5.51], [5.32, 9.27, 0.5], [10.66, 2.68, 0.83], [9.91, 7.21, 8.23], [8.89, 2.05, 5.35], [3.63, 3.53, 9.42], [0.39, 5.85, 2.97], [0.09, 8.35, 2.19], [3.09, 7.13, 7.3], [3.0, 10.63, 7.01], [2.98, 1.56, 1.13], [10.62, 10.56, 9.47], [4.39, 10.96, 2.79], [8.26, 0.9, 7.79], [10.96, 3.86, 6.05], [2.09, 8.48, 4.85], [6.93, 3.48, 7.0], [5.34, 5.81, 4.91], [9.16, 7.63, 10.71], [5.31, 1.55, 8.06], [2.3, 4.67, 7.32], [0.38, 1.94, 9.35], [6.04, 9.75, 8.08], [6.27, 7.01, 0.11], [2.48, 1.88, 4.84], [8.73, 5.74, 6.43], [3.32, 7.05, 10.18], [7.79, 4.1, 4.46], [2.86, 6.86, 2.28], [10.36, 5.5, 0.63], [2.61, 3.74, 2.45], [7.81, 6.0, 2.14], [5.01, 1.24, 4.86], [4.58, 8.94, 5.87], [5.97, 3.39, 10.53], [10.58, 3.67, 3.46], [4.73, 5.07, 1.14], [2.76, 10.82, 9.8], [10.86, 0.61, 6.8], [6.97, 1.78, 3.45], [8.84, 9.34, 7.21], [9.42, 1.13, 2.97], [2.09, 2.01, 7.63], [4.82, 5.41, 8.23], [2.16, 4.59, 0.14], [0.72, 5.18, 9.15], [4.52, 3.45, 6.44]], "Zr": [[4.05, 5.45, 3.14], [9.37, 7.55, 6.1], [3.59, 1.53, 6.46], [6.92, 6.93, 3.93], [1.91, 8.72, 2.84], [7.29, 8.74, 0.55], [1.37, 0.19, 8.42]]}}, "density": {"method": "The volume that VASP's r²SCAN+rVV10 gave after the learned potential's quench.", "known_error": "It was 4% from the measured density (root mean square) in 45 oxide glasses and dense films.", "g_per_cm3": 6.93}, "thermal_conductivity": {"method": "Calculated by the harmonic theory of Allen and Feldman, in r²SCAN+rVV10 without spin, by our plane-wave PAW DFT code. That relaxed the cell's atoms again at its volume, to 0.003 eV/Å, and found its force constants by perturbation theory, at 500 eV and Γ. They were interpolated to 4×4×4 wavevectors, with the long-ranged forces of the Born charges. A mode's diffusivity sums its couplings to the others by the heat flux, and we gave that sum's delta function a Gaussian's standard deviation of 1.1 meV, which is four spacings of the lower half of the modes. The modes have Bose–Einstein statistics, and the structure is frozen at every temperature. Anharmonicity, the long free paths of sound waves, any electrons' heat and a film's interfaces are left out.", "known_error": "It usually reads low, and it failed its check on films. For about 55 bulk oxide glasses at room temperature, it gave a median 0.8 of the measured value, and 0.65 to 1.1 for eight in ten. About a quarter of those were measured as diffusivities, which we multiplied by our own heat capacities. For 19 oxide and nitride films the median was 0.8 too, but that range was 0.5 to 1.6, and it predicted the changes between one laboratory's films no better than assuming none. In–Zn and In–Ga–Zn oxides read 0.45 to 0.75, and no oxide of Hf or Zr could be checked. Other temperatures are nearly unchecked, and the cold values can be much lower still, as Si₃N₄'s was at 100 K.", "cautions": ["Some of these results are doubtful; see the notes after them."], "at_300_k_w_per_m_k": 0.829, "along_x_y_and_z_at_300_k_w_per_m_k": [0.796, 0.813, 0.878], "by_temperature_w_per_m_k": {"100 K": 0.405, "150 K": 0.56, "200 K": 0.678, "250 K": 0.765, "300 K": 0.829, "400 K": 0.912, "500 K": 0.959, "600 K": 0.987}, "notes_on_the_results": {"cautions": ["In this cell, some interpolated modes away from Γ are imaginary, and are left out."]}}, "dielectric_response": {"method": "Perturbation theory in r²SCAN+rVV10 by our DFT code, on a shifted 2×2×2 mesh, with the ions' part from the harmonic modes at Γ. One soft mode can dominate that part in a cell.", "known_error": "These weren't themselves checked against measurements. In 356 oxide cells both constants were a median 2% above those of a method in VASP, whose static constant erred by about 25% against measured oxides. That one was 1.6 to 1.8 times too high for five of nine films with much La or Zr, and only 0.4 to 0.6 of the four highest measured constants, those of Nb₂O₅, SrTa₂O₆, LaLuO₃ and a bismuth borate.", "electronic_dielectric_constant": 4.41, "static_dielectric_constant": 19.0, "mean_born_charges_e": {"Hf": 5.1, "Nb": 5.57, "O": -2.48, "Zr": 5.32}}, "notes_on_the_results": {"remarks": ["1 of the 6 melts showed Bragg peaks at first, and ended amorphous only when cooled again, faster."]}, "run_times": ["r²SCAN+rVV10 relaxation, perturbation theory with a field and Allen–Feldman sums in our DFT code (100 atoms): 796 s on 16 vCPUs (AMD EPYC)."]}